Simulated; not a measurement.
{"material": "Ag(001) on V₂C(111) (ζ-Fe₂N structure)", "family": "metal films on conducting carbides and nitrides", "design": {"metal": "Ag(001)", "substrate": "V2C(111)"}, "interface": "Ag(001) on V₂C(111) (ζ-Fe₂N structure)", "metal_structure": "fcc", "model": "A clean film on a clean face, at 0 K. It is strained to a common cell with at least six of its atoms to a layer, and never to a smaller one or a multiple of that, even where the two lattices match, so it usually meets the face at many different sites. The work of adhesion is the work to part them, or twice the metal's surface energy if that is less. The contact angle follows from it by the Young–Dupré equation.", "method": "r²SCAN+rVV10 with PAW at 450 eV, in the DFT code. The learned potential PET-MAD searched for the face's reconstruction and the film's placing, and DFT relaxed the lowest that it found, with the ceramic's lower half held and the film's outer layers rigid. There is no dipole correction. Each material's crystal and surface energy, and an insulator's band edges, were calculated once beforehand, and aren't among this design's timed runs.", "check_against_measurements": {"summary": "The work of adhesion was compared with published wetting, mostly read at second hand (Samsonov 1980, Xiao 1996, Nicholas 1998, Frage 2002, and others). Nearly all is of liquid drops, whose works were divided by 0.78, the median ratio of the liquids' measured tensions to the calculated surface energies. Only six pairs on these crystals were scored, too few for a verdict. Changes between Ag, Cu, Co and Ni on TiN were 0.89 J/m² off, against 1.68 for predicting none. The one change of substrate was 2.7 J/m² off, against a single doubtful angle for Co on ZrN, so the least change is supported only for a change of metal. On TiN and TiC, Ag, Cu, Co and Sn came out 0.5 to 1.2 J/m² too high. Pairs that reacted in the laboratory or were disputed were left out, though some are allowed here, such as Co on TiC. The angle was not scored, and the height is unchecked. Those six are all on the rock salt structure. Two that were found later, Cu on Mo₂C and Ag on Ti₂SnC, were missed by 0.1 and 0.2 J/m². The second was calculated to wet fully, so its value is just twice silver's surface energy. The other structures are unchecked, as are films of Sb, Bi and compounds.", "properties": {"work of adhesion": {"bar": "missed, with an error in a change of 1.30 J/m² where at most 0.45 was allowed, on 4 independent changes where 8 were needed", "least_change_taken_as_resolved": "1.5 J/m²"}}}, "caution": "Some of these results are doubtful; see the notes after them.", "work_of_adhesion_J_per_m2": 2.36, "work_to_part_J_per_m2": 2.36, "work_to_part_before_sides_relax_J_per_m2": 2.72, "work_to_part_by_PET_MAD_J_per_m2": 1.94, "given_back_as_sides_relax_J_per_m2": {"film": 0.29, "ceramic": 0.08}, "contact_angle_degrees": 35, "metal_surface_energy_J_per_m2": 1.29, "ceramic_surface_energy_mean_of_both_faces_J_per_m2": 3.33, "first_layer_above_highest_ceramic_atom_angstrom": 1.37, "first_layer_to_nearest_ceramic_atom": {"Ag–V": {"least_angstrom": 2.63, "mean_angstrom": 2.76, "film_atoms": 10, "film_atoms_near_the_least": 10, "near_means_within_angstrom": 0.35}, "Ag–C": {"least_angstrom": 2.21, "mean_angstrom": 2.83, "film_atoms": 10, "film_atoms_near_the_least": 5, "near_means_within_angstrom": 0.35}}, "in_the_top_angstrom_of_a_cell_of_the_bare_face": "3 V and 2 C", "area_angstrom2": 89.2, "film_principal_strains": [0.0646, 0.0089], "angle_as_laid_between_film_shortest_in_plane_bond_and_face_shortest_repeat_degrees": 25.7, "k_mesh": [4, 2, 1], "crystals": ["V₂C is indexed in Pbcn, with a = 4.503 Å, b = 5.727 Å, c = 4.994 Å, as DFT relaxed it. It started from the Crystallography Open Database's entry 1533881, which PET-MAD relaxed first."], "structure_relaxed_by_PET_MAD": {"cell_angstrom": [[6.724, 0.0, 0.0], [0.693, 13.264, 0.0], [0.0, 0.0, 26.701]], "elements": ["V", "V", "V", "V", "V", "V", "C", "C", "C", "C", "V", "V", "V", "V", "C", "C", "C", "C", "V", "V", "V", "V", "V", "V", "V", "V", "V", "V", "V", "V", "C", "C", "C", "C", "V", "V", "V", "V", "C", "C", "C", "C", "V", "V", "V", "V", "V", "V", "V", "V", "V", "V", "V", "V", "C", "C", "C", "C", "V", "V", "V", "V", "C", "C", "C", "C", "V", "V", "V", "V", "V", "V", "Ag", "Ag", "Ag", "Ag", "Ag", "Ag", "Ag", "Ag", "Ag", "Ag", "Ag", "Ag", "Ag", "Ag", "Ag", "Ag", "Ag", "Ag", "Ag", "Ag", "Ag", "Ag", "Ag", "Ag", "Ag", "Ag", "Ag", "Ag", "Ag", "Ag", "Ag", "Ag", "Ag", "Ag", "Ag", "Ag", "Ag", "Ag", "Ag", "Ag"], "positions_angstrom": [[2.548, 0.775, 5.5], [6.256, 7.407, 5.5], [5.268, 0.414, 6.039], [2.252, 7.047, 6.039], [4.353, 5.203, 6.28], [1.338, 11.836, 6.28], [2.402, 5.074, 6.149], [6.11, 11.706, 6.149], [3.93, 1.931, 6.113], [0.915, 8.563, 6.113], [0.477, 4.966, 6.545], [4.186, 11.598, 6.545], [2.511, 3.2, 6.836], [6.22, 9.832, 6.836], [0.526, 3.021, 6.844], [4.234, 9.653, 6.844], [5.784, 6.359, 6.992], [2.768, 12.991, 6.992], [5.3, 2.971, 7.198], [2.284, 9.604, 7.198], [0.631, 1.109, 7.429], [4.34, 7.741, 7.429], [3.469, 0.838, 7.928], [0.453, 7.47, 7.928], [2.506, 5.711, 8.219], [6.215, 12.343, 8.219], [5.359, 5.434, 8.692], [2.343, 12.066, 8.692], [0.711, 3.531, 8.929], [4.42, 10.163, 8.929], [5.45, 3.458, 9.151], [2.435, 10.09, 9.151], [0.234, 0.142, 9.151], [3.943, 6.774, 9.151], [3.465, 3.301, 9.323], [7.174, 9.933, 9.323], [5.575, 1.539, 9.724], [2.554, 8.167, 9.708], [2.084, 4.669, 9.887], [5.801, 11.302, 9.885], [3.592, 1.368, 9.888], [0.576, 8.001, 9.89], [1.615, 1.271, 10.118], [5.323, 7.912, 10.112], [0.687, 6.031, 10.365], [4.398, 12.658, 10.359], [3.498, 5.76, 10.814], [7.215, 12.396, 10.814], [5.553, 4.016, 11.094], [2.536, 10.643, 11.085], [1.655, 3.746, 11.626], [5.376, 10.366, 11.625], [3.717, 1.855, 11.85], [0.693, 8.481, 11.863], [6.94, 5.111, 12.061], [3.927, 11.732, 12.036], [1.75, 1.8, 12.137], [5.449, 8.438, 12.131], [6.502, 1.651, 12.287], [3.485, 8.27, 12.237], [5.518, 6.493, 12.522], [2.519, 13.102, 12.582], [5.056, 2.975, 12.842], [2.052, 9.574, 12.848], [3.565, 6.392, 12.843], [7.282, 13.01, 12.856], [1.623, 6.282, 12.906], [5.34, 12.893, 12.858], [3.644, 4.397, 13.059], [0.684, 11.028, 13.076], [6.338, 4.207, 13.649], [3.411, 10.723, 13.581], [9.301, 15.317, 14.518], [7.046, 13.67, 15.152], [10.862, 12.899, 15.24], [9.097, 17.986, 15.231], [12.01, 15.87, 15.077], [10.169, 21.77, 15.139], [7.505, 20.505, 15.009], [11.659, 19.247, 15.205], [9.056, 24.501, 15.568], [13.077, 23.362, 15.022], [11.875, 14.491, 17.325], [9.063, 13.365, 17.241], [6.272, 11.882, 17.217], [10.769, 17.172, 17.211], [7.804, 15.901, 16.904], [12.275, 21.214, 17.107], [9.538, 19.895, 17.186], [6.815, 18.519, 17.082], [11.139, 23.803, 17.136], [8.192, 22.421, 17.156], [9.909, 15.211, 19.163], [7.15, 13.885, 19.163], [11.115, 12.558, 19.163], [8.702, 17.864, 19.163], [12.668, 16.538, 19.163], [10.255, 21.844, 19.163], [7.496, 20.517, 19.163], [11.462, 19.191, 19.163], [9.049, 24.496, 19.163], [13.014, 23.17, 19.163], [11.891, 14.548, 21.201], [9.132, 13.222, 21.201], [6.373, 11.895, 21.201], [10.685, 17.201, 21.201], [7.926, 15.875, 21.201], [12.238, 21.18, 21.201], [9.479, 19.854, 21.201], [6.72, 18.528, 21.201], [11.032, 23.833, 21.201], [8.273, 22.507, 21.201]]}, "structure_relaxed_by_DFT": {"cell_angstrom": [[6.724, 0.0, 0.0], [0.693, 13.264, 0.0], [0.0, 0.0, 26.701]], "elements": ["V", "V", "V", "V", "V", "V", "C", "C", "C", "C", "V", "V", "V", "V", "C", "C", "C", "C", "V", "V", "V", "V", "V", "V", "V", "V", "V", "V", "V", "V", "C", "C", "C", "C", "V", "V", "V", "V", "C", "C", "C", "C", "V", "V", "V", "V", "V", "V", "V", "V", "V", "V", "V", "V", "C", "C", "C", "C", "V", "V", "V", "V", "C", "C", "C", "C", "V", "V", "V", "V", "V", "V", "Ag", "Ag", "Ag", "Ag", "Ag", "Ag", "Ag", "Ag", "Ag", "Ag", "Ag", "Ag", "Ag", "Ag", "Ag", "Ag", "Ag", "Ag", "Ag", "Ag", "Ag", "Ag", "Ag", "Ag", "Ag", "Ag", "Ag", "Ag", "Ag", "Ag", "Ag", "Ag", "Ag", "Ag", "Ag", "Ag", "Ag", "Ag", "Ag", "Ag"], "positions_angstrom": [[2.548, 0.775, 5.5], [6.256, 7.407, 5.5], [5.268, 0.414, 6.039], [2.252, 7.047, 6.039], [4.353, 5.203, 6.28], [1.338, 11.836, 6.28], [2.402, 5.074, 6.149], [6.11, 11.706, 6.149], [3.93, 1.931, 6.113], [0.915, 8.563, 6.113], [0.477, 4.966, 6.545], [4.186, 11.598, 6.545], [2.511, 3.2, 6.836], [6.22, 9.832, 6.836], [0.526, 3.021, 6.844], [4.234, 9.653, 6.844], [5.784, 6.359, 6.992], [2.768, 12.991, 6.992], [5.3, 2.971, 7.198], [2.284, 9.604, 7.198], [0.631, 1.109, 7.429], [4.34, 7.741, 7.429], [3.469, 0.838, 7.928], [0.453, 7.47, 7.928], [2.506, 5.711, 8.219], [6.215, 12.343, 8.219], [5.359, 5.434, 8.692], [2.343, 12.066, 8.692], [0.711, 3.531, 8.929], [4.42, 10.163, 8.929], [5.45, 3.458, 9.151], [2.435, 10.09, 9.151], [0.234, 0.142, 9.151], [3.943, 6.774, 9.151], [3.465, 3.301, 9.323], [7.174, 9.933, 9.323], [5.579, 1.541, 9.703], [2.554, 8.167, 9.694], [2.085, 4.676, 9.878], [5.803, 11.306, 9.876], [3.601, 1.378, 9.882], [0.584, 8.013, 9.893], [1.615, 1.292, 10.075], [5.322, 7.931, 10.076], [0.678, 6.037, 10.346], [4.395, 12.662, 10.333], [3.52, 5.746, 10.79], [7.233, 12.382, 10.793], [5.568, 4.031, 11.078], [2.564, 10.644, 11.069], [1.655, 3.73, 11.596], [5.391, 10.352, 11.61], [3.728, 1.844, 11.834], [0.706, 8.478, 11.865], [6.948, 5.102, 12.054], [3.937, 11.731, 12.012], [1.755, 1.771, 12.105], [5.466, 8.432, 12.135], [6.498, 1.646, 12.248], [3.499, 8.266, 12.213], [5.534, 6.499, 12.488], [2.531, 13.103, 12.582], [5.064, 2.996, 12.805], [2.084, 9.569, 12.839], [3.591, 6.393, 12.832], [7.303, 13.016, 12.836], [1.647, 6.242, 12.852], [5.367, 12.838, 12.819], [3.647, 4.404, 13.006], [0.731, 11.036, 12.996], [6.366, 4.174, 13.636], [3.427, 10.736, 13.572], [9.199, 15.519, 14.324], [7.116, 13.721, 15.052], [10.816, 13.02, 15.107], [9.09, 18.08, 15.211], [11.928, 15.753, 14.887], [10.173, 21.775, 15.068], [7.542, 20.509, 14.942], [11.672, 19.283, 15.113], [9.056, 24.532, 15.499], [13.105, 23.235, 14.865], [11.926, 14.51, 17.197], [9.088, 13.368, 17.139], [6.237, 11.888, 17.036], [10.829, 17.173, 17.054], [7.828, 15.92, 16.803], [12.292, 21.235, 16.985], [9.551, 19.925, 17.111], [6.801, 18.528, 16.984], [11.162, 23.816, 16.984], [8.21, 22.449, 17.048], [9.927, 15.226, 18.985], [7.168, 13.9, 18.985], [11.133, 12.573, 18.985], [8.721, 17.879, 18.985], [12.686, 16.552, 18.985], [10.274, 21.858, 18.985], [7.515, 20.532, 18.985], [11.48, 19.205, 18.985], [9.068, 24.511, 18.985], [13.033, 23.185, 18.985], [11.91, 14.563, 21.023], [9.151, 13.236, 21.023], [6.392, 11.91, 21.023], [10.704, 17.216, 21.023], [7.944, 15.889, 21.023], [12.256, 21.195, 21.023], [9.497, 19.868, 21.023], [6.738, 18.542, 21.023], [11.05, 23.848, 21.023], [8.291, 22.521, 21.023]]}, "notes_on_the_results": {"known_limit": "The work to part is the strained film's, while the metal's surface energy is the unstrained one. The contact angle, the cap on the work of adhesion and any interface energy therefore mix the two, and may be biased where the strain changes the film's area by over 5%, as it does in this cell. The size of that bias wasn't calculated. "}, "run_times": ["search of a film's placings with PET-MAD (112 atoms): 71 s on 16 vCPUs (Intel Xeon).", "r²SCAN+rVV10 relaxation of a slab, 5 runs (40 to 112 atoms): 39 to 358 s each on 16 vCPUs (AMD EPYC)."]}